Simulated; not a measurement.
{"formula": "RbThReN4", "space_group": "P2_1/m", "property": "band gap", "method": {"name": "HSE06, without phonons or spin–orbit coupling, but for the values that name the coupling", "program": "dft", "known_error": "In our tests on 150 semiconductors to which it gave 1 to 4 eV, HSE06 missed the measured gap by 0.3 eV on average, and was up to about 1 eV too narrow in ionic ones."}, "notes": ["HSE06's band edges were sought on its k-mesh, at points where the ground state's bands lie at or near their edges, and where its own levels pointed to a narrower gap. So a place that symmetry doesn't fix is usually taken from those bands, and is only rough.", "The change that spin–orbit coupling makes to the gap is from HSE06 made self-consistent with it.", "Coordinates of k are in the reciprocal axes of the conventional cell."], "values": {"band_gap_eV": 3.42, "gap_type": "indirect", "valence_top_at": "near k = (0.2, 0, 0.25)", "conduction_bottom_at": "zone-boundary point k = (0.5, 0, 0)", "least_direct_gap_eV": 3.51, "least_direct_gap_at": "near k = (0.42, 0, −0.08)", "band_gap_with_spin_orbit_eV": 3.4, "least_direct_gap_with_spin_orbit_eV": 3.51}, "structure": {"cell": {"a": 6.229, "b": 5.963, "c": 7.945, "beta": 104.99}, "sites": [["Rb", "2e", 0.2085, 0.25, 0.4244], ["Th", "2e", 0.2814, 0.25, 0.9412], ["Re", "2e", 0.754, 0.25, 0.8461], ["N", "2e", 0.9445, 0.25, 0.0559], ["N", "2e", 0.941, 0.25, 0.7068], ["N", "4f", 0.4371, 0.5137, 0.1673]], "relaxed_in": "r²SCAN", "starting_structure": "a calculated one from the Alexandria database"}, "ground_state": {"method": "r²SCAN", "program": "dft", "energy_above_hull_meV_per_atom": 8, "band_gap_eV": 2.72, "band_gap_with_spin_orbit_eV": 2.7, "magnetic_order": "none"}, "run_times": {"this_property": ["HSE06 single point with band energies, 2 runs (14 atoms): 17 s (18 k-points, bands at 4 k-points) and 63 s (36 k-points, bands at 11 k-points) on 16 vCPUs (Intel Xeon).", "HSE06+SOC single point with band energies (14 atoms, 18 k-points, bands at 4 k-points): 59 s on 16 vCPUs (AMD EPYC).", "Together these used 37 vCPU-minutes."]}}